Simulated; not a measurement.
{"formula": "Sr2NpZrO6", "space_group": "C2/m", "property": "electric field gradients and quadrupole couplings", "method": {"name": "r²SCAN+U (U = 1 eV on Np)", "program": "dft", "known_error": "In our tests on 74 crystals, none a known magnet or with a U, 83 quadrupole couplings lay typically 10% from the measured ones, but small ones can be far off, and in four salts with nearly degenerate d orbitals Fe's Mössbauer splittings were mostly 1.6 to 3 times too large."}, "notes": ["The gradients are for atoms at rest. Vzz is the tensor's principal value of largest size. A coupling is the size of eQVzz/h, for the isotope's tabulated quadrupole moment Q (Stone, IAEA, INDC(NDS)-0833, 2021). A site's number counts its element's sites in the structure's order.", "Spin–orbit coupling is left out, which can move the gradients at and beside Np. In our tests it moved some heavy elements' by next to nothing, and Bi's in Bi₂Se₃ by over half.", "The gradients are those of the magnetic state, whose order, uneven filling of the orbitals or slight distortion can give a site a gradient or an asymmetry that the structure's symmetry forbids. Where it makes a site's atoms differ, the largest is given. An NQR line leaves out the hyperfine field of that order, which would split it.", "The remaining notes are on the crystal's structure and ground state.", "The ground state's moments on neptunium are the spins alone, without the orbital moments that spin–orbit coupling brings. The real moments on neptunium, and their order, may be quite different, or they may vanish.", "With spin–orbit coupling a gap in r²SCAN+U is usually too narrow, so it needn't be nearer the real one than the gap without.", "r²SCAN+U can choose the wrong magnetic order, or give one to a crystal that really has none."], "caution": "The crystal's structure or ground state is in some doubt; see the notes after the results.", "structure": {"cell": {"a": 10.244, "b": 5.972, "c": 5.982, "beta": 125.05}, "sites": [["Sr", "4i", 0.2485, 0, 0.7308], ["Np", "2a", 0, 0, 0], ["Zr", "2d", 0, 0.5, 0.5], ["O", "4i", 0.2587, 0, 0.158], ["O", "8j", 0.0572, 0.2559, 0.3162]], "relaxed_in": "r²SCAN+U (U = 1 eV on Np)", "starting_structure": "a calculated one from the Open Quantum Materials Database"}, "values": {"sites": {"Sr": {"Vzz_1e21_V_per_m2": -5.86, "asymmetry": 0.57, "isotope": "87Sr", "quadrupole_coupling_size_MHz": 43.2, "highest_NQR_line_MHz": 7.01}, "Np": {"Vzz_1e21_V_per_m2": null}, "Zr": {"Vzz_1e21_V_per_m2": -2.36, "asymmetry": 0.01, "isotope": "91Zr", "quadrupole_coupling_size_MHz": 10.0, "highest_NQR_line_MHz": 3.01}, "O1": {"Vzz_1e21_V_per_m2": 1.16, "asymmetry": 0.51, "Vzz_axis": "along b", "isotope": "17O", "quadrupole_coupling_size_MHz": 0.72, "highest_NQR_line_MHz": 0.206}, "O2": {"Vzz_1e21_V_per_m2": 0.98, "asymmetry": 0.78, "Vzz_axis": "at 80° to its shortest bond (to Zr)", "isotope": "17O", "quadrupole_coupling_size_MHz": 0.606, "highest_NQR_line_MHz": 0.166}}}, "ground_state": {"method": "r²SCAN+U", "program": "dft", "energy_above_hull_meV_per_atom": 26, "magnetic_order": "antiferromagnetic"}, "notes_on_the_results": {"notes": ["In 10²¹ V/m², Vzz comes out as −18.2 (asymmetry 0.33) at Np. That isn't given as a value, since the f shell may be partly filled, and this calculation can't be relied on for which of its orbitals are filled.", "By Löwdin's projections, O1's p orbital along the axis of Vzz holds 1.66 electrons, and the two across it 1.65 each on average; O2's p orbital along the axis of Vzz holds 1.66 electrons, and the two across it 1.65 each on average. These counts move charge from anions to cations, so they compare only between sites with like neighbours, and to about 0.03 electron. In our tests an imbalance of under 0.2 electron followed the gradient poorly.", "The remaining notes are on the crystal's structure and ground state.", "The electrons with a U may settle in several states, and this is the lowest that a search found in this cell."]}, "run_times": {"this_property": ["r²SCAN+U single point with electric field gradients (20 atoms, 147 k-points, spin-polarised): 51 s on 16 vCPUs (Intel Xeon).", "r²SCAN+U single point (20 atoms, 147 k-points, spin-polarised): 94 s on 16 vCPUs (Intel Xeon).", "Together these used 39 vCPU-minutes."]}}